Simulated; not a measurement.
{"formula": "BaSrMgAsP", "space_group": "Cmc2_1", "property": "lattice thermal conductivity", "of": {"temperature_K": 600}, "method": {"name": "the phonons' Boltzmann equation with three-phonon, four-phonon and isotope scattering, and wave-like tunnelling between branches, on forces from r²SCAN+rVV10", "program": "The DFT code, phono3py 4.13 and FourPhonon 1.3, with our own scripts for the force constants", "known_error": "In our test of r²SCAN near 300 K on 44 crystals that are bonded in three dimensions, it lay typically 13% above single crystals' measured values and 50% above polycrystals', and one in ten was off by a factor of 2."}, "notes": ["Sr and Mg are ordered here on sites with like surroundings, over which a real sample may mix them at random. The conductivity is the ordered model's. Scattering by disorder is left out, so the disordered alloy's may be several times lower, above all where it mixes unlike masses.", "The conductivity is a mean over directions, for the perfect lattice as it is at 0 K, whether or not that survives to this temperature.", "The force constants were fitted to the forces in 142 randomly displaced supercells, with Born charges found by perturbation theory with r²SCAN.", "The strongest bonds set the cubic forces' share, which says little of a loosely held atom.", "The carriers' medians are weighted by the heat that each mode carries, and that of the free path needn't be the product of the other two. These medians follow whichever modes still carry the heat, so more scattering can raise them.", "Branches are counted from the lowest at each wavevector.", "The phonons' mesh has 810 wavevectors, and a listed mode's share of the heat is that of all its equivalent wavevectors together. The modes nearest Γ also stand for the longer waves that the mesh misses, so their shares, and those of the lowest frequencies, depend on the mesh.", "Tunnelling between branches is in the conductivity, and is left out of the shares of the heat and of the medians.", "Wavevectors q are in the reciprocal axes of the conventional cell.", "The remaining notes are on the crystal's structure and ground state.", "The gap in r²SCAN+rVV10 is typically 20 to 30% too narrow, by our tests."], "values": {"conductivity_W_per_m_K": 1.5, "conductivity_by_axis_W_per_m_K": {"a": 2.1, "b": 1.1, "c": 1.3}, "isotopically_pure_conductivity_W_per_m_K": 1.5, "conductivity_in_100_nm_grains_W_per_m_K": 1.2, "conductivity_by_axis_within_one_100_nm_grain_W_per_m_K": {"a": 1.6, "b": 0.8, "c": 1.0}, "frequency_below_which_heat_is_carried_in_100_nm_grains_cm-1": {"50%": 49, "90%": 168}, "percent_of_heat_by_the_lowest_three_branches_in_100_nm_grains": 65, "lattice_thermal_diffusivity_mm2_per_s": 1.1, "isochoric_heat_capacity_MJ_per_m3_K": 1.39, "heat_carriers": {"median_free_path_nm": 18, "median_speed_km_per_s": 2.2, "median_lifetime_ps": 7.9, "percent_of_heat_capacity_that_carries_half_the_heat": 0.88}, "frequency_below_which_heat_is_carried_cm-1": {"50%": 41, "90%": 130}, "percent_of_heat_by_frequency_cm-1": {"0 to 20": 15, "20 to 40": 34, "40 to 60": 21, "60 to 80": 10, "80 to 100": 5, "100 to 120": 4, "120 to 140": 2, "140 to 160": 1, "160 to 180": 2, "180 to 200": 1, "over 200": 5}, "percent_of_heat_by_branch": {"1": 25, "2": 21, "3": 27, "4": 3, "5": 2, "6": 2, "7 to 30": 20}, "modes_that_carry_the_most_heat": [{"branch": 3, "at": "q = (1/15, 0, 0)", "equivalent_wavevectors": 2, "frequency_cm-1": 24, "speed_km_per_s": 4.7, "lifetime_ps": 46, "percent_of_heat": 4.1}, {"branch": 3, "at": "q = (0, 0, 1/9)", "equivalent_wavevectors": 2, "frequency_cm-1": 18, "speed_km_per_s": 3.6, "lifetime_ps": 58, "percent_of_heat": 3.1}, {"branch": 3, "at": "q = (0, 1/3, 1/9)", "equivalent_wavevectors": 4, "frequency_cm-1": 34, "speed_km_per_s": 4.0, "lifetime_ps": 21, "percent_of_heat": 2.9}, {"branch": 1, "at": "q = (1/15, 0, 1/9)", "equivalent_wavevectors": 4, "frequency_cm-1": 16, "speed_km_per_s": 2.2, "lifetime_ps": 71, "percent_of_heat": 2.6}, {"branch": 2, "at": "q = (1/15, 1/3, 1/9)", "equivalent_wavevectors": 8, "frequency_cm-1": 25, "speed_km_per_s": 2.6, "lifetime_ps": 26, "percent_of_heat": 2.6}, {"branch": 3, "at": "q = (0, 1/3, 0)", "equivalent_wavevectors": 2, "frequency_cm-1": 28, "speed_km_per_s": 4.2, "lifetime_ps": 23, "percent_of_heat": 2.3}, {"branch": 1, "at": "q = (0, 1/3, 0)", "equivalent_wavevectors": 2, "frequency_cm-1": 16, "speed_km_per_s": 2.4, "lifetime_ps": 56, "percent_of_heat": 1.9}, {"branch": 3, "at": "q = (1/15, 1/3, 1/9)", "equivalent_wavevectors": 8, "frequency_cm-1": 43, "speed_km_per_s": 4.1, "lifetime_ps": 7.0, "percent_of_heat": 1.8}], "heat_capacity_weighted_anharmonic_linewidth_percent_of_frequency": 3.4, "cubic_forces_at_classical_thermal_displacements_percent_of_harmonic": 25, "four_phonon_percent_of_heat_carrying_phonons_scattering": 8, "tunnelling_percent_of_conductivity": 9}, "structure": {"cell": {"a": 4.463, "b": 17.176, "c": 7.645}, "sites": [["Ba", "4a", 0, 0.2064, 0], ["Sr", "4a", 0, 0.0351, 0.3307], ["Mg", "4a", 0, 0.4073, 0.1768], ["As", "4a", 0, 0.442, 0.5344], ["P", "4a", 0, 0.1624, 0.5974]], "relaxed_in": "r²SCAN+rVV10", "starting_structure": "a calculated one from the Open Quantum Materials Database"}, "ground_state": {"method": "r²SCAN+rVV10", "program": "dft", "energy_above_hull_meV_per_atom": 0, "magnetic_order": "none"}, "notes_on_the_results": {"notes": ["The conductivity would be 9% higher without four-phonon scattering, and 1% lower in the relaxation-time approximation.", "Our own correction for the longest sound waves, which phono3py's mesh samples poorly, gives 12% of the conductivity.", "The grains' walls are taken to scatter every phonon. The conductivity in grains includes 0.13 W/(m K) of tunnelling, which was calculated again with the walls' scattering added to the modes' widths. The values by axis within one grain include tunnelling.", "Tunnelling isn't calculated again for the mean values without four-phonon scattering and with one isotope of each element, but is held at 0.13 W/(m K).", "By the fitted force constants, the lowest optical mode at Γ is 67 cm⁻¹, moving the atoms mostly along a, with 96% of its kinetic energy on Ba; and the lowest mode of the waves that double the cell, at q = (0, 0, 1/2), is 40 cm⁻¹, with 55% of its kinetic energy on Ba, 21% on Sr and 15% on As. Under 40 cm⁻¹ the fit can be off by tens of cm⁻¹, and can hide a weak instability. A mode can be low because its atoms are heavy, so these shares needn't show which atom is held most loosely.", "A separate calculation of its harmonic spectrum, by frozen waves, found no imaginary mode at its own wavevectors."]}, "run_times": {"this_property": ["Drawing of randomly displaced supercells: 2 s on 4 vCPUs (AMD EPYC).", "r²SCAN+rVV10 single point, 146 runs: from 8 s (40 atoms, 4 k-points) to 22 s (50 atoms, 8 k-points) on 16 vCPUs, summing to 31 min.", "r²SCAN DFPT permittivity and Born charges with their ground state (10 atoms, 80 k-points, further k-points of its own for the field's response): 48 s on 16 vCPUs (AMD EPYC).", "phono3py and FourPhonon, phonon Boltzmann transport with three-phonon scattering and randomly sampled four-phonon processes, after a fit of force constants to given forces (10 atoms, 810 three-phonon q-points): 3.1 min on 16 vCPUs (AMD EPYC).", "Together these used 9.4 vCPU-hours."]}}